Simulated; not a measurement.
{"formula": "CoTiTe2", "space_group": "Cmce", "property": "band gap", "method": {"name": "HSE06, without phonons or spin–orbit coupling", "program": "dft", "known_error": "In our tests HSE06 left no gap in two magnets that are measured to have one of about 1 eV or more."}, "notes": ["The calculation keeps the crystal's symmetry, so it could miss a gap that needs orbitals or charges to order, or atoms to pair.", "The remaining notes are on the crystal's structure and ground state.", "r²SCAN+rVV10 can give a metal moments that are too large, or that the real one lacks, and can choose the wrong order.", "r²SCAN puts the magnetic metals Cr, Fe and Co too low in energy beside many of their compounds, so this crystal's energy above the hull may be too high."], "caution": "Some of these results are doubtful; see the notes after them.", "values": {"band_gap_eV": 0.0}, "structure": {"cell": {"a": 7.8, "b": 14.687, "c": 6.33}, "sites": [["Co", "8f", 0, 0.0581, 0.147], ["Ti", "8d", 0.2842, 0, 0], ["Te", "8e", 0.25, 0.158, 0.25], ["Te", "8f", 0, 0.1069, 0.7544]], "relaxed_in": "r²SCAN+rVV10", "starting_structure": "a calculated one, made by putting other elements into a structure from the Materials Project or the Crystallography Open Database and relaxing it with the learned potential PET-OMat"}, "ground_state": {"method": "r²SCAN+rVV10", "program": "dft", "energy_above_hull_meV_per_atom": 72, "band_gap_eV": 0.0, "band_gap_with_spin_orbit_eV": 0.0, "magnetic_order": "ferrimagnetic", "kind_of_order_is_decided_in_this_method": false}, "notes_on_the_results": {"notes": ["The valence and conduction bands overlap, by at least 0.29 eV.", "Neither spin has a gap at the Fermi level in HSE06.", "HSE06's state is the lower of two that were found with the d or f orbitals filled differently, by 17 meV per atom.", "The remaining notes are on the crystal's structure and ground state.", "Another structure of this formula, one from our own calculations in space group P3m1, lies 47 meV per atom below the crystal.", "The magnetic order is undecided, since the lowest states are too close to rank with confidence."]}, "run_times": {"this_property": ["HSE06 single point with band energies (16 atoms, 48 k-points, bands at 9 k-points, spin-polarised): 4.3 min on 16 vCPUs (Intel Xeon).", "HSE06 single point with band energies (16 atoms, 48 k-points, bands at 9 k-points, spin-polarised): 10 min on 32 vCPUs (Intel Xeon).", "PBEsol+U single point (16 atoms, 8 k-points, spin-polarised): 98 s on 4 vCPUs (Intel Xeon).", "PBEsol+U search for the lowest filling of the orbitals (16 atoms, 8 k-points, spin-polarised, light settings): 19 min on 4 vCPUs (Intel Xeon).", "PBEsol+U single point, 5 runs (16 atoms, 8 k-points, spin-polarised): 25 to 66 s each on 4 vCPUs (Intel Xeon), summing to 3.1 min.", "Together these used 8.3 vCPU-hours."]}}